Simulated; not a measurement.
{"material": "Pnma Cr₃C(010) on P6₃/mmc Pt₂B(0001)", "family": "joints between two conductors", "design": {"substrate": "Pt2B", "film": "Cr3C", "fit": 1}, "method": "One abrupt interface between two stoichiometric slabs in vacuum, at 0 K, with the film strained to the substrate. Indices are on the axes of each space group's standard setting. Each crystal was relaxed beforehand in r²SCAN+rVV10 in VASP. The learned potential PET-MAD ranked its faces and endings, and with D3 chose the arrangement, and but for magnetic metals and some other magnets set the film's thinning and inner displacements and each slab's far face, which DFT holds as they are. r²SCAN+rVV10 in our DFT code (PAW, 480 eV, dipole correction) relaxed up to 6 Å on each side of the interface, and the same atoms of each slab alone, for up to three pairs of endings. The values are those of the pair with the highest work of separation less the cost of its two cuts, which is the potential's less what the bare slabs gain in DFT.", "check_against_measurements": {"summary": "The works were compared with published values for 30 pairs. The 6 pairs of solid elements, whose values rest on estimated surface energies, were 0.27 J/m² off (root mean square), but the 24 of a metal on a carbide, nitride or boride, mostly measured as liquid drops and then raised by 28% (the median by which the solid metals' calculated surface energies exceed their liquids' measured surface tensions), were 1.3 J/m² too high on average, and their differences hardly beat predicting none (1.15 against 1.26 J/m²). The work functions of 41 faces, nearly all of elements, were 0.31 eV off, and 0.11 eV too low on average. Works between other compounds, and the distance, are unchecked. About a fifth of the library was added after this comparison: most of its magnets, ordered alloys and semimetals, every crystal of over 24 atoms, and those with Pr, Nd or a noble gas.", "properties": {"work of separation": {"bar": "missed, with an error in a change of 1.18 J/m², against a bar of 0.45 and 1.44 for predicting no change", "least_change_taken_as_resolved": "1.45 J/m²"}, "contact potential": {"bar": "missed, with an error in a change of 0.41 eV, against a bar of 0.30 and 0.82 for predicting no change", "least_change_taken_as_resolved": "0.45 eV"}}}, "warnings": ["Nothing tests how far the two crystals would react in time, or whether this interface could be grown. Other faces, endings or oxygen contents can give very different values."], "substrate": {"formula": "Pt2B", "space_group": "P6_3/mmc", "lattice_lengths_A": [2.923, 2.923, 10.326], "face": "(0001)", "cells_in_the_ending": 1, "outer_planes_before_relaxing": "Pt, B at 1.4 Å, Pt at 2.8 Å", "on_the_relaxed_bare_face": "each element's outermost atom lies at a depth of 0.0 Å for Pt and 1.4 Å for B", "bare_work_function_eV": 5.42}, "film": {"formula": "Cr3C", "space_group": "Pnma", "lattice_lengths_A": [5.187, 6.558, 4.47], "face": "(010)", "cells_in_the_ending": 1, "outer_planes_before_relaxing": "Cr₂, Cr₂ at 0.7 Å, Cr₂C₂ at 2.0 Å", "on_the_relaxed_bare_face": "each element's outermost atom lies at a depth of 0.0 Å for Cr and 2.0 Å for C", "note": "The lattice lengths are the unstrained crystal's, and the bare levels the strained film's.", "bare_work_function_eV": 4.76}, "fit": "2 cells of Cr₃C(010) on 6 of Pt₂B(0001), with [100] along [1-100], in 44.4 Å² and 118 atoms; the film is strained by −1.9% and −2.4% in the plane and +2.2% along its normal", "values": {"work_of_separation_J_per_m2": 5.25, "shortest_distance_across_A": 2.53, "contact_potential_eV": -0.66}, "standard_errors": {}, "definitions": {"work_of_separation_J_per_m2": "The energy to part the interface into two relaxed slabs, with the film still strained.", "shortest_distance_across_A": "The shortest distance between an atom of the substrate and one of the film.", "contact_potential_eV": "The film's work function less the substrate's, on the bare faces that join."}, "search": ["the learned potential PET-MAD, with D3's dispersion, relaxed 48 placings of 3 pairs of endings, and has a work of separation of 4.96 J/m² for this one", "Pt₂B ends, before relaxing and in one cell of its face, in Pt, B at 1.4 Å, Pt at 2.8 Å", "Cr₃C ends, before relaxing and in one cell of its face, in Cr₂, Cr₂ at 0.7 Å, Cr₂C₂ at 2.0 Å"], "other_endings": ["in the same DFT with Cr₃C ending in Cr₂, Cr₂C₂ at 1.3 Å, Cr₂ at 2.6 Å, which ranks 0.67 J/m² behind: contact potential −1.18 eV and work of separation 4.83 J/m², with a bare work function of 4.24 eV for Cr₃C and Cr–Pt nearest across (its joined cell's furthest atom, of Pt, moved 0.79 Å)"], "bonding": "shortest distance across 2.53 Å (Cr–Pt, the film's atom first); contacts within 1.17 times their covalent radii and 0.7 Å of both atoms' shortest: Cr–Pt 45.0 per nm² at 2.53–2.91 Å", "structure": {"cell_A": [[0.0, 5.063, 0.0], [-8.77, 0.0, 0.0], [0.0, 0.0, 40.32]], "symbols": "Pt B Pt Pt B Pt Pt B Pt Pt B Pt Pt B Pt Pt B Pt Pt B Pt Pt B Pt Pt B Pt Pt B Pt Pt B Pt Pt B Pt Pt B Pt Pt B Pt Pt B Pt Pt B Pt Pt B Pt Pt B Pt Cr Cr C C Cr Cr Cr Cr Cr Cr C C Cr Cr Cr Cr Cr Cr C C Cr Cr Cr Cr Cr Cr C C Cr Cr Cr Cr Cr Cr C C Cr Cr Cr Cr Cr Cr C C Cr Cr Cr Cr Cr Cr C C Cr Cr Cr Cr Cr Cr C C Cr Cr Cr Cr", "substrate_atoms": 54, "positions_from_the_learned_potential_A": [[-5.84, 1.68, 6.68], [-4.38, 0.84, 8.03], [-5.84, 1.69, 9.48], [-4.38, 0.84, 11.85], [-5.85, 1.69, 13.24], [-4.38, 0.84, 14.63], [-5.81, 1.69, 17.14], [-4.37, 0.91, 18.43], [-6.08, 1.09, 20.16], [-7.31, 4.21, 6.68], [-5.84, 3.37, 8.03], [-7.3, 4.22, 9.48], [-5.85, 3.38, 11.85], [-7.31, 4.22, 13.24], [-5.85, 3.38, 14.63], [-7.32, 4.22, 17.14], [-5.83, 3.38, 18.33], [-7.06, 3.62, 20.16], [-2.92, 1.68, 6.68], [-1.46, 0.84, 8.03], [-2.92, 1.69, 9.48], [-1.46, 0.84, 11.85], [-2.92, 1.69, 13.24], [-1.46, 0.84, 14.63], [-2.93, 1.67, 17.01], [-1.46, 0.84, 18.25], [-2.92, 1.81, 19.84], [-4.38, 4.21, 6.68], [-2.92, 3.37, 8.03], [-4.38, 4.22, 9.48], [-2.92, 3.38, 11.85], [-4.38, 4.22, 13.24], [-2.92, 3.38, 14.63], [-4.4, 4.24, 16.89], [-2.89, 3.38, 18.25], [-4.29, 4.19, 19.57], [-8.77, 1.68, 6.68], [-7.3, 0.84, 8.03], [-8.77, 1.69, 9.48], [-7.31, 0.84, 11.85], [-0.0, 1.69, 13.24], [-7.31, 0.84, 14.63], [-8.73, 1.71, 16.9], [-7.3, 0.85, 18.34], [-0.08, 1.66, 19.58], [-1.46, 4.21, 6.68], [-8.76, 3.37, 8.03], [-1.46, 4.22, 9.48], [-8.77, 3.38, 11.85], [-1.46, 4.22, 13.24], [-8.77, 3.38, 14.63], [-1.43, 4.2, 17.01], [-8.76, 3.44, 18.43], [-1.46, 4.34, 19.84], [-2.67, 3.78, 33.63], [-1.69, 1.24, 33.64], [-7.85, 1.98, 33.58], [-0.89, 4.51, 33.58], [-8.32, 0.39, 32.56], [-0.42, 2.92, 32.56], [-2.59, 2.22, 31.68], [-1.76, 4.76, 31.68], [-8.33, 4.0, 30.44], [-0.41, 1.47, 30.44], [-2.96, 0.69, 30.41], [-1.39, 3.22, 30.42], [-1.73, 4.76, 29.13], [-2.62, 2.22, 29.12], [-0.43, 2.96, 28.36], [-8.31, 0.43, 28.36], [-2.62, 3.73, 27.07], [-1.73, 1.2, 27.07], [-7.98, 1.96, 27.07], [-0.76, 4.49, 27.07], [-8.31, 0.43, 25.81], [-0.41, 2.97, 25.8], [-2.61, 2.26, 25.01], [-1.75, 4.79, 25.01], [-8.32, 4.02, 23.72], [-0.42, 1.5, 23.73], [-2.92, 0.74, 23.73], [-1.43, 3.27, 23.73], [-1.64, 4.84, 22.46], [-2.72, 2.31, 22.45], [-0.52, 2.76, 21.79], [-8.26, 0.25, 21.69], [-7.05, 3.78, 33.63], [-6.08, 1.24, 33.64], [-3.47, 1.98, 33.58], [-5.28, 4.51, 33.58], [-3.94, 0.39, 32.56], [-4.81, 2.92, 32.56], [-6.98, 2.22, 31.68], [-6.15, 4.76, 31.68], [-3.94, 4.0, 30.44], [-4.8, 1.47, 30.44], [-7.35, 0.69, 30.41], [-5.78, 3.22, 30.42], [-6.11, 4.76, 29.13], [-7.01, 2.22, 29.12], [-4.82, 2.96, 28.36], [-3.92, 0.43, 28.36], [-7.0, 3.73, 27.07], [-6.12, 1.2, 27.07], [-3.6, 1.96, 27.07], [-5.14, 4.49, 27.07], [-3.94, 0.44, 25.8], [-4.81, 2.96, 25.81], [-6.99, 2.24, 24.98], [-6.13, 4.77, 24.98], [-3.94, 4.04, 23.72], [-4.81, 1.49, 23.72], [-7.32, 0.7, 23.7], [-5.8, 3.24, 23.7], [-6.08, 4.78, 22.41], [-7.05, 2.24, 22.41], [-4.87, 2.79, 21.69], [-3.83, 0.22, 21.79]], "relaxed_positions_A": [[-5.84, 1.68, 6.68], [-4.38, 0.84, 8.03], [-5.84, 1.69, 9.48], [-4.38, 0.84, 11.85], [-5.85, 1.69, 13.24], [-4.38, 0.84, 14.63], [-5.82, 1.67, 17.14], [-4.36, 0.86, 18.39], [-6.07, 1.06, 20.14], [-7.31, 4.21, 6.68], [-5.84, 3.37, 8.03], [-7.3, 4.22, 9.48], [-5.85, 3.38, 11.85], [-7.31, 4.22, 13.24], [-5.85, 3.38, 14.63], [-7.31, 4.2, 17.14], [-5.82, 3.37, 18.33], [-7.06, 3.59, 20.15], [-2.92, 1.68, 6.68], [-1.46, 0.84, 8.03], [-2.92, 1.69, 9.48], [-1.46, 0.84, 11.85], [-2.92, 1.69, 13.24], [-1.46, 0.84, 14.63], [-2.94, 1.67, 17.03], [-1.47, 0.86, 18.24], [-2.9, 1.78, 19.84], [-4.38, 4.21, 6.68], [-2.92, 3.37, 8.03], [-4.38, 4.22, 9.48], [-2.92, 3.38, 11.85], [-4.38, 4.22, 13.24], [-2.92, 3.38, 14.63], [-4.42, 4.22, 16.92], [-2.9, 3.39, 18.23], [-4.28, 4.15, 19.62], [-8.77, 1.68, 6.68], [-7.3, 0.84, 8.03], [-8.77, 1.69, 9.48], [-7.31, 0.84, 11.85], [0.0, 1.69, 13.24], [-7.31, 0.84, 14.63], [-8.72, 1.69, 16.92], [-7.32, 0.84, 18.34], [-0.08, 1.62, 19.62], [-1.46, 4.21, 6.68], [-8.76, 3.37, 8.03], [-1.46, 4.22, 9.48], [-8.77, 3.38, 11.85], [-1.46, 4.22, 13.24], [-8.77, 3.38, 14.63], [-1.42, 4.2, 17.03], [-8.77, 3.39, 18.39], [-1.46, 4.31, 19.84], [-2.67, 3.78, 33.64], [-1.69, 1.25, 33.64], [-7.85, 1.98, 33.58], [-0.89, 4.51, 33.58], [-8.32, 0.39, 32.56], [-0.42, 2.92, 32.56], [-2.59, 2.23, 31.69], [-1.76, 4.76, 31.68], [-8.33, 4.01, 30.45], [-0.41, 1.48, 30.44], [-2.96, 0.69, 30.42], [-1.39, 3.22, 30.42], [-1.73, 4.76, 29.13], [-2.63, 2.22, 29.13], [-0.43, 2.96, 28.37], [-8.31, 0.43, 28.37], [-2.62, 3.73, 27.07], [-1.74, 1.2, 27.07], [-7.98, 1.96, 27.08], [-0.76, 4.49, 27.07], [-8.34, 0.44, 25.8], [-0.39, 2.97, 25.78], [-2.59, 2.26, 25.02], [-1.76, 4.79, 25.02], [-8.3, 4.02, 23.72], [-0.4, 1.49, 23.72], [-2.96, 0.74, 23.76], [-1.4, 3.27, 23.76], [-1.66, 4.87, 22.48], [-2.7, 2.34, 22.48], [-0.54, 2.82, 21.8], [-8.24, 0.21, 21.7], [-7.05, 3.78, 33.64], [-6.08, 1.25, 33.64], [-3.47, 1.98, 33.58], [-5.28, 4.51, 33.58], [-3.94, 0.39, 32.56], [-4.81, 2.92, 32.56], [-6.98, 2.23, 31.69], [-6.15, 4.76, 31.68], [-3.95, 4.01, 30.45], [-4.8, 1.48, 30.44], [-7.35, 0.69, 30.42], [-5.78, 3.22, 30.42], [-6.12, 4.76, 29.13], [-7.01, 2.22, 29.13], [-4.82, 2.96, 28.37], [-3.92, 0.43, 28.37], [-7.01, 3.73, 27.07], [-6.12, 1.2, 27.07], [-3.6, 1.96, 27.08], [-5.14, 4.49, 27.07], [-3.96, 0.44, 25.78], [-4.79, 2.97, 25.8], [-6.97, 2.22, 24.99], [-6.16, 4.76, 24.99], [-3.95, 4.02, 23.72], [-4.83, 1.48, 23.72], [-7.31, 0.7, 23.71], [-5.82, 3.23, 23.71], [-6.05, 4.75, 22.4], [-7.07, 2.22, 22.4], [-4.89, 2.74, 21.7], [-3.81, 0.29, 21.8]], "largest_force_eV_per_A": 0.053}, "run_times": ["structure search with the learned potential PET-MAD and D3 (118 atoms): 317 s on 16 vCPUs (AMD EPYC).", "r²SCAN+rVV10 relaxation of a slab in our DFT code, 5 runs (54 to 118 atoms): 52 to 692 s each on 16 vCPUs (AMD EPYC, Intel Xeon).", "r²SCAN+rVV10 single point of a slab in our DFT code, 5 runs (54 to 118 atoms): 66 to 330 s each on 16 vCPUs (AMD EPYC, Intel Xeon)."]}